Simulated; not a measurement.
{"formula": "KU2(PO4)3", "space_group": "R-3c", "property": "electric field gradients and quadrupole couplings", "method": {"name": "r²SCAN+U (U = 1 eV on uranium)", "program": "dft", "known_error": "In our tests on 74 crystals, none a known magnet or with a U, 83 quadrupole couplings lay typically 10% from the measured ones, but small ones can be far off, and in four salts with nearly degenerate d orbitals Fe's Mössbauer splittings were mostly 1.6 to 3 times too large."}, "notes": ["The gradients are for atoms at rest. Vzz is the tensor's principal value of largest size. A coupling is the size of eQVzz/h, for the isotope's tabulated quadrupole moment Q (Stone, IAEA, INDC(NDS)-0833, 2021). A site's number counts its element's sites in the structure's order.", "Spin–orbit coupling is left out, which can move the gradients at and beside U. In our tests it moved some heavy elements' by next to nothing, and Bi's in Bi₂Se₃ by over half.", "The remaining notes are on the crystal's structure and ground state.", "The ground state's moments on uranium are the spins alone, without the orbital moments that spin–orbit coupling brings. The real moments on uranium, and their order, may be quite different, or they may vanish.", "In our tests on UO₂, CeO₂ and CeF₃, the gap in r²SCAN+U was about 1 to 3 eV too narrow (against the measured gaps in Chen and Kaltsoyannis, J. Phys. Chem. C 126, 11426, 2022; Lukens et al., Chemical Science, 2023; and Itoh et al., Journal of Luminescence, 2009).", "With spin–orbit coupling a gap in r²SCAN+U is usually too narrow, so it needn't be nearer the real one than the gap without.", "r²SCAN+U can choose the wrong magnetic order, or give one to a crystal that really has none."], "caution": "Some of these results are doubtful; see the notes after them.", "values": {"sites": {"K": {"Vzz_1e21_V_per_m2": -2.25, "asymmetry": 0.12, "Vzz_axis": "along c", "isotope": "39K", "quadrupole_coupling_size_MHz": 3.28, "highest_NQR_line_MHz": 1.65}, "U": {"Vzz_1e21_V_per_m2": null}, "P": {"Vzz_1e21_V_per_m2": -0.35, "asymmetry": 0.88}, "O1": {"Vzz_1e21_V_per_m2": 8.85, "asymmetry": 0.17, "isotope": "17O", "quadrupole_coupling_size_MHz": 5.48, "highest_NQR_line_MHz": 1.64}, "O2": {"Vzz_1e21_V_per_m2": 8.85, "asymmetry": 0.06, "isotope": "17O", "quadrupole_coupling_size_MHz": 5.48, "highest_NQR_line_MHz": 1.64}}}, "structure": {"cell": {"a": 9.205, "c": 24.94}, "sites": [["K", "6b", 0, 0, 0], ["U", "12c", 0, 0, 0.1497], ["P", "18e", 0.2946, 0, 0.25], ["O", "36f", 0.0203, 0.1982, 0.9086], ["O", "36f", 0.0278, 0.2137, 0.2001]], "relaxed_in": "r²SCAN+U (U = 1 eV on uranium)", "starting_structure": "a calculated one from the Materials Project"}, "ground_state": {"method": "r²SCAN+U", "program": "dft", "energy_above_hull_meV_per_atom": 0, "magnetic_order": "ferromagnetic", "kind_of_order_is_decided_in_this_method": false}, "notes_on_the_results": {"notes": ["In 10²¹ V/m², Vzz comes out as −13.7 (asymmetry 0.74) at U. That isn't given as a value, since the f shell may be partly filled, and this calculation can't be relied on for which of its orbitals are filled.", "Among the atoms of K, Vzz lies along 2 different directions.", "The gradients are those of the magnetic state, whose order, uneven filling of the orbitals or slight distortion can give a site a gradient or an asymmetry that the structure's symmetry forbids. Where it makes a site's atoms differ, the largest is given. Vzz runs from −0.35 to +0.20 at P. An NQR line leaves out the hyperfine field of that order, which would split it.", "Where the asymmetry is near 1, Vzz's sign and axis say little.", "The remaining notes are on the crystal's structure and ground state.", "The magnetic order is undecided, since the lowest states are too close to rank with confidence.", "The gap depends on the order: in r²SCAN+U and on the same k-points, another state, with opposed spins and no net moment, has a gap that is 0.09 eV wider.", "An order of the f orbitals strains the crystal by up to 0.6% and shifts atoms by up to 0.05 Å, which is averaged out in the structure that is given.", "The electrons with a U may settle in several states, and this is the lowest that a search found in this cell."]}, "run_times": {"this_property": ["r²SCAN+U single point with electric field gradients (36 atoms, 72 k-points, spin-polarised): 58 s on 16 vCPUs (AMD EPYC)."]}}